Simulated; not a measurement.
{"formula": "BaV6O11", "space_group": "Cmcm", "property": "band gap and magnetic moments under pressure", "method": {"name": "r²SCAN+U (U = 1 eV on V), from cells of slightly less and more volume with the shape and atoms relaxed, at 0 K", "program": "dft", "known_error": "In our tests of r²SCAN on nine mostly stiff crystals without moments, the gap's dE/d ln V was on average 1.0 eV from the measured one and its dE/dP 7 meV per GPa, though a soft crystal's error per GPa can be many times that, and those tests say nothing of a magnet's slopes."}, "notes": ["The remaining notes are on the crystal's structure and ground state.", "In our tests on oxides, the gap in r²SCAN with a U missed measured ones by 0.5 eV on average, and was about as often too wide as too narrow.", "r²SCAN+U can choose the wrong magnetic order, or give one to a crystal that really has none.", "With a U, an order of the d orbitals can distort a crystal far more than it really does."], "values": {"gap_slope_with_pressure_meV_per_GPa": -13.3, "gap_slope_with_log_volume_eV": 2.49, "least_direct_gap_slope_with_log_volume_eV": 2.49, "log_moment_slope_with_log_volume": 0.18, "hydrostatic_bulk_modulus_GPa": 187}, "structure": {"cell": {"a": 5.801, "b": 10.159, "c": 13.315}, "sites": [["Ba", "4c", 0, 0.1692, 0.25], ["V", "4a", 0, 0, 0], ["V", "4c", 0, 0.8341, 0.25], ["V", "8d", 0.25, 0.25, 0], ["V", "8f", 0, 0.4965, 0.6469], ["O", "4c", 0, 0.6529, 0.25], ["O", "8f", 0, 0.1716, 0.5847], ["O", "8f", 0, 0.3262, 0.0765], ["O", "8g", 0.2212, 0.4279, 0.25], ["O", "16h", 0.2429, 0.0885, 0.0783]], "relaxed_in": "r²SCAN+U (U = 1 eV on V)", "starting_structure": "a calculated one from the Materials Project"}, "ground_state": {"method": "r²SCAN+U", "program": "dft", "energy_above_hull_meV_per_atom": 10, "band_gap_eV": 0.37, "magnetic_order": "ferromagnetic"}, "notes_on_the_results": {"notes": ["With 1% less and more volume (steps of 0.01 in ln V), and the shape and atoms relaxed, in the same magnetic order, the pressure changes by +1.91 and −1.82 GPa, which is a bulk modulus of 187 GPa. Each 1% of volume changes a by 0.28%, b by 0.29% and c by 0.44%.", "The r²SCAN+U gap changes by −26 meV when squeezed and by +24 meV when stretched, so dE/d ln V is 2.49 eV and dE/dP is −13.3 meV per GPa.", "The least direct gap changes by −24 meV when squeezed and by +25 meV when stretched, so its dE/d ln V is 2.49 eV and its dE/dP is −13.3 meV per GPa.", "The integral of the spin density's size, which is 0.61 μB per atom, changes by −0.18% when squeezed and by +0.18% when stretched, so d ln m/d ln V is 0.18. The net moment doesn't change.", "The remaining notes are on the crystal's structure and ground state.", "The crystal's relaxation began in space group P6_3/mmc with 36 atoms in the primitive cell, and didn't keep that symmetry."]}, "run_times": {"this_property": ["r²SCAN+U relaxation in a fixed cell, 6 runs (36 atoms, 147 k-points, spin-polarised): from 2.8 min (1 step) to 11 min (6 steps) on 16 vCPUs, summing to 35 min.", "r²SCAN+U single point with band energies, 3 runs (36 atoms, 147 k-points, bands at 54 k-points, spin-polarised): 2.1 to 2.4 min each on 16 vCPUs (Intel Xeon), summing to 6.8 min.", "Together these used 11 vCPU-hours."]}}